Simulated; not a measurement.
{"formula": "LiTl2PSe4", "space_group": "I-4", "property": "effective masses", "method": {"name": "r²SCAN+rVV10 without spin–orbit coupling or phonons, as the bare bands' conductivity masses, averaged over each edge's carriers at 300 K", "program": "The DFT code and BoltzTraP2 26.3.1", "known_error": "In our tests against HSE06 with spin–orbit coupling, r²SCAN's mean masses were 8% off for the electrons of 12 semiconductors and 13% off for the holes of nine, which were mostly too light."}, "notes": ["A carrier's mass is the harmonic mean over directions.", "The distance to the next band is the least at one k-point, among the states within 0.1 eV of the edge.", "Spin–orbit coupling on its heavy atoms can change the masses markedly.", "Coordinates of k are in the reciprocal axes of the conventional cell.", "The remaining notes are on the crystal's structure and ground state.", "The gap in r²SCAN+rVV10 is typically 20 to 30% too narrow, by our tests.", "With spin–orbit coupling a gap in r²SCAN+rVV10 is usually too narrow, so it needn't be nearer the real one than the gap without."], "values": {"electron_mass_mₑ": 0.88, "electron_masses_by_direction_mₑ": {"in the ab plane": 1.2, "along c": 0.57}, "electron_density_of_states_mass_mₑ": 1.6, "effective_density_of_conduction_states_at_300_K_per_cm3": 5.1e+19, "conduction_bottom_at": "zone-boundary point k = (0.5, 0.5, 0.5)", "distance_to_the_next_conduction_band_eV": 0.67, "hole_mass_mₑ": 0.62, "hole_masses_by_direction_mₑ": {"in the ab plane": 0.58, "along c": 0.73}, "hole_density_of_states_mass_mₑ": 0.95, "effective_density_of_valence_states_at_300_K_per_cm3": 2.3e+19, "valence_top_at": "near k = (0, 0, 0.67)", "distance_to_the_next_valence_band_eV": 0.61}, "structure": {"cell": {"a": 7.415, "c": 7.882}, "sites": [["Li", "2a", 0, 0, 0], ["Tl", "2b", 0, 0, 0.5], ["Tl", "2c", 0, 0.5, 0.25], ["P", "2d", 0, 0.5, 0.75], ["Se", "8g", 0.1402, 0.2878, 0.8985]], "relaxed_in": "r²SCAN+rVV10", "starting_structure": "a calculated one from the Alexandria database"}, "ground_state": {"method": "r²SCAN+rVV10", "program": "dft", "energy_above_hull_meV_per_atom": 44, "magnetic_order": "none"}, "run_times": {"this_property": ["r²SCAN+rVV10 single point with band energies, 2 runs (8 atoms, 45 k-points): 12 s (bands at 42 k-points) and 15 s (bands at 36 k-points) on 4 vCPUs (Intel Xeon).", "r²SCAN+rVV10 single point with band energies, 4 runs (8 atoms, 45 k-points): from 27 s (bands at 262 k-points) to 37 s (bands at 320 k-points) on 16 vCPUs (Intel Xeon), summing to 2.1 min.", "BoltzTraP2, band interpolation and Boltzmann transport (8 atoms, 4 bands, 561 irreducible k-points): 16 s on 4 vCPUs (AMD EPYC).", "Together these used 37 vCPU-minutes."]}}